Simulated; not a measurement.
{"formula": "Ti6Pd5Al", "space_group": "Immm", "property": "altermagnetism and spin splitting", "method": {"name": "r²SCAN", "program": "dft", "known_error": "Its classing of a given order agreed with a second analysis for all 137 antiferromagnets in our tests, so it is as sure as the calculated order and structure."}, "notes": ["In the calculated order, spins are parallel out to 2.81 Å, and opposed in all of the Ti1–Ti1 pairs at 3.82 Å and in all of the Ti2–Ti2 pairs at 3.89 Å. An element's sites are numbered as they come in the structure. The real crystal's pattern can be another.", "The remaining notes are on the crystal's structure and ground state.", "r²SCAN can give a metal moments that are too large, or that the real one lacks, and can choose the wrong order."], "structure": {"cell": {"a": 3.947, "b": 7.967, "c": 11.852}, "sites": [["Ti", "4g", 0, 0.2397, 0], ["Ti", "8l", 0, 0.2561, 0.3318], ["Pd", "2b", 0, 0.5, 0.5], ["Pd", "4i", 0, 0, 0.1714], ["Pd", "4j", 0.5, 0, 0.3423], ["Al", "2c", 0.5, 0.5, 0]], "relaxed_in": "r²SCAN", "starting_structure": "a calculated one from the Alexandria database"}, "values": {"is_altermagnet": false, "largest_spin_moment_within_a_sphere_μB": 0.69, "best_other_order_less_best_altermagnet_meV_per_magnetic_atom": -18}, "ground_state": {"method": "r²SCAN", "program": "dft", "energy_above_hull_meV_per_atom": 42, "magnetic_order": "antiferromagnetic"}, "notes_on_the_results": {"notes": ["It isn't an altermagnet, since a translation takes one spin's atoms to the other's, which makes the two spins' bands the same at every k-point. Of the orders that were searched, the best altermagnet lies 18 meV per Ti higher. That compares the best order of each sort on the structure and k-points of the search's rougher runs, and so leaves out what each gains by relaxing."]}}